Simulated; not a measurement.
{"formula": "TlGaCl5", "space_group": "P-1", "property": "relaxed structure and formation energy", "method": {"name": "r²SCAN+rVV10", "program": "our DFT code"}, "notes": ["The values with spin–orbit coupling rest on a further run, with no atom moved. All the others leave it out. In our tests on six compounds, our DFT code and VASP differed by 0.01 eV per atom on average in the coupling's effect on the formation energy.", "The hull is built from a list of measured and predicted phases of these elements, in the same method. Most of those were relaxed by a learned potential and then loosely by DFT, which in a few left the potential's cell as it was.", "Without spin–orbit coupling, which lowers free atoms of Tl, Pb, Bi and Po, the cohesive energy is too high.", "A label such as Tl1 counts that element's sites, in the structure's order.", "The formation energy is relative to hcp Tl, α-Ga and Cl₂ molecules.", "Our list of phases has no other structure of this formula, so none was compared.", "The gap of a halide in r²SCAN+rVV10 is typically 25 to 35% too narrow, by our tests."], "caution": "Some of these results are doubtful; see the notes after them.", "values": {"formation_energy_eV_per_atom": -1.23, "energy_above_hull_meV_per_atom": 30, "cohesive_energy_eV_per_atom": 2.94, "band_gap_eV": 2.48, "gap_is_direct": false, "least_direct_gap_eV": 2.55, "density_g_per_cm3": 3.65, "volume_Å3_per_atom": 29.34, "magnetic_order": "none", "formation_energy_with_spin_orbit_eV_per_atom": -1.211, "band_gap_with_spin_orbit_eV": 2.48, "least_direct_gap_with_spin_orbit_eV": 2.54, "dimensions_of_bonding": 3, "is_polar": false, "nearest_neighbours_Å": {"Ga–Cl": 2.15, "Tl–Cl": 2.35}, "neighbours": {"Tl1": "6 Cl (2 at 2.35, 2 at 2.83 and 2 at 2.87 Å, the nearest two 180° apart)", "Tl2": "6 Cl (2 at 3.15, 2 at 3.16 and 2 at 3.23 Å)", "Ga": "4 Cl at 2.15 to 2.23 Å [GaCl₄ tetrahedron, angles 104 to 115°]", "Cl1": "2 Tl at 2.35 and 3.23 Å (153° apart)", "Cl2, Cl3, Cl4 and Cl5": "1 Ga at 2.15 to 2.23 Å and 1 Tl at 2.83 to 3.16 Å (Ga–Cl–Tl 109 to 147°)"}, "lowest_mixture_of_other_formulas": [{"formula": "TlGaCl4", "space_group": "Pnma", "share_of_atoms": 0.429, "formation_energy_eV_per_atom": -1.405, "structure_is_from": "the Materials Project"}, {"formula": "TlCl3", "space_group": "C2/m", "share_of_atoms": 0.286, "formation_energy_eV_per_atom": -0.939, "structure_is_from": "the Materials Project"}, {"formula": "GaCl3", "space_group": "P2_1/c", "share_of_atoms": 0.286, "formation_energy_eV_per_atom": -1.366, "structure_is_by_analogy": true}], "energy_above_that_mixture_meV_per_atom": 30}, "structure": {"cell": {"a": 6.755, "b": 7.363, "c": 9.042, "alpha": 97.75, "beta": 103.34, "gamma": 106.09}, "sites": [["Tl", "1a", 0, 0, 0], ["Tl", "1g", 0, 0.5, 0.5], ["Ga", "2i", 0.5027, 0.1786, 0.7673], ["Cl", "2i", 0.0921, 0.2082, 0.2445], ["Cl", "2i", 0.1392, 0.7247, 0.1584], ["Cl", "2i", 0.3898, 0.8849, 0.6364], ["Cl", "2i", 0.4132, 0.2133, 0.9876], ["Cl", "2i", 0.4108, 0.3842, 0.6403]], "relaxed_in": "r²SCAN+rVV10", "before_relaxation": {"source": "a calculated one from the Alexandria database", "space_group": "P-1", "cell": {"a": 7.203, "b": 7.759, "c": 9.755, "alpha": 104.41, "beta": 107.92, "gamma": 99.6}, "sites": [["Tl", "1a", 0, 0, 0], ["Tl", "1g", 0, 0.5, 0.5], ["Ga", "2i", 0.4533, 0.1618, 0.7716], ["Cl", "2i", 0.1255, 0.2219, 0.2483], ["Cl", "2i", 0.2068, 0.7549, 0.1247], ["Cl", "2i", 0.3411, 0.8846, 0.6086], ["Cl", "2i", 0.3573, 0.1935, 0.9714], ["Cl", "2i", 0.3799, 0.3749, 0.6695]]}}, "notes_on_the_results": {"notes": ["DFT reaches this structure both by itself and after a learned potential has taken the relaxation's first steps. No distortion of lower symmetry was looked for, except any that an order of spins or orbitals brings, so the crystal may be unstable against one.", "The crystal's relaxation moved far from the starting structure.", "Through its 6 Cl, each Tl shares corners with 2 Tl (Tl–Cl–Tl 153°) and 4 Ga. Through its 4 Cl, Ga shares corners with 4 Tl.", "The GaCl₃ in the mixture lies 5 meV per atom below a measured form, which is in space group C2/m (COD 8103997).", "No moments survive from a start with parallel spins.", "The band gap is indirect, from the zone-boundary point k = (0, 0.5, −0.5) to the zone-boundary point k = (0.5, 0, −0.5). The least direct gap lies at a point near k = (−0.27, 0.21, 0.27). Here k is in the reciprocal axes of the conventional cell."], "on_the_method": {"known_error": "On compounds with a large volume per atom in our tests, it missed measured formation enthalpies by 0.06 eV per atom and volumes by 1.7% on average. Its competing phases and elements may have used any of our builds. Put on one zero, their energies agreed within 0.13 meV per atom in nine of ten, but about one magnetic run in fifty ended in another state."}}, "run_times": {"relaxation_and_ground_state": ["The learned potential PET-MAD, first guess at the structure, which DFT may not use (14 atoms): 12 s on 4 vCPUs (Intel Xeon).", "Our DFT code, r²SCAN+rVV10 single point, 2 runs (14 atoms, spin-polarised): 9 s (24 k-points) and 21 s (36 k-points) on 16 vCPUs (Intel Xeon).", "Our DFT code, r²SCAN+rVV10 single point (14 atoms, 18 k-points): 15 s on 4 vCPUs (Intel Xeon).", "Our DFT code, r²SCAN+rVV10 relaxation, 4 runs (14 atoms): from 5 s (18 k-points, 2 steps) to 17 s (24 k-points, 11 steps) on 16 vCPUs, summing to 41 s.", "Our DFT code, r²SCAN+rVV10 single point with band energies, 3 runs (14 atoms, 36 k-points): from 6 s (bands at 15 k-points) to 18 s (bands at 105 k-points) on 16 vCPUs (Intel Xeon), summing to 35 s.", "Our DFT code, r²SCAN+rVV10+SOC single point with band energies (14 atoms, 18 k-points, bands at 13 k-points): 16 s on 16 vCPUs (Intel Xeon).", "Together these used 34 vCPU-minutes."]}}